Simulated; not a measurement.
{"material": "amorphous Zr₃₅Ta₃₀Hf₁₈La₁₇ oxide", "family": "amorphous high-κ oxides", "design": {"base": "Zr", "second": "Ta", "second_percent": 30, "third": "Hf", "third_percent": 18, "fourth": "La", "fourth_percent": 17, "nitrogen": 0}, "nominal_atomic_percent": {"Hf": 5.87, "La": 5.55, "O": 67.37, "Ta": 9.79, "Zr": 11.42}, "method": "The learned potential PET-MAD-S 1.6 cooled 6 melts of about 101 atoms (starting temperature 4200 to 4400 K) at 92 to 97 K/ps, with its pressure corrected to DFT's, to 45% of their starting temperature, and then to 300 K in a few ps. r²SCAN+rVV10 then relaxed each glass's atoms and volume at 0 K. Springs kept the hot anions from pairing. So fast a quench leaves more disorder than a real glass has, and the composition may really crystallise or unmix. VASP then calculated the cells in r²SCAN+rVV10 at one k-point, without spin. A cell counts as relaxed if no force is over 0.15 eV/Å. A learned potential proposes how the ions follow a strain or a field, and directions in which it slides are pinned. That can leave one cell's modulus a fifth too high. The moduli are Voigt's averages, an upper bound. Neighbours are counted within 1.32 times the cation's usual distance to its three nearest anions, and their means are over the cations. The mean bond length averages each kind of bond's median. The formation energy is from the elements' crystals and molecules, whose runs had their own cutoff and k-meshes, with no correction. The electrons' responses are plain r²SCAN's. The spectrum is of independent electrons on a finer mesh, with the empty bands raised by HSE06's shift. Tauc's line is fitted where α is 30,000 to 200,000 per cm, and no gap is given where it ends well below the cells' lowest transitions. The index is at 633 nm, from ε∞ in a finite field, with that spectrum's dispersion.", "check_against_measurements": {"summary": "Against measurements on dense films and bulk glasses of oxides and oxynitrides, this method's mean error, and its root-mean-square error in a change, were: density 1% low and 5% (45 cases); Young's modulus 18% low and 21% (29 cases); index 1% high and 3% (34 cases); dielectric constant κ 3% low and 37% (76 cases); Tauc gap 13% low and 23% (31 cases, and 1 with no value). Over amorphous materials of all sorts, they were 1% high and 2% for 50 bond lengths, and 1% high and 13% for 53 coordination numbers. No formation energy or thermal conductivity was compared.", "properties": {"density": {"bar": "met", "least_change_taken_as_resolved": "12%"}, "Young's modulus": {"bar": "missed, with an error in a change of 21% (23% among films), against a bar of 11% and 64% for predicting no change", "least_change_taken_as_resolved": "26%"}, "refractive index": {"bar": "missed, with an error in a change of 4.1% among films, against a bar of 3.5% and 19% for predicting no change", "least_change_taken_as_resolved": "7%"}, "dielectric constant κ": {"bar": "missed, with an error in a change of 37% (45% among films), against a bar of 15% and 90% for predicting no change", "least_change_taken_as_resolved": "57%"}, "Tauc gap": {"bar": "missed, with an error in a change of 23%, against a bar of 9% and 39% for predicting no change", "least_change_taken_as_resolved": "26%"}, "mean bond length": {"bar": "missed, with an error in a change of 2.7% among films, against a bar of 2% and 22% for predicting no change", "least_change_taken_as_resolved": "4%"}, "mean coordination number": {"bar": "missed, with an error in a change of 13% (15% among films), against a bar of 10% and 69% for predicting no change", "least_change_taken_as_resolved": "17%"}}}, "known_limit": "In the comparison with measurements, five of nine films with much La or Zr had a calculated κ of 1.6 to 1.8 times the measured one, though two of LaLuO₃ had a third too little. So a rise in κ that comes from adding either may not be real.", "density_g_per_cm3": {"mean": 7.182, "standard_error": 0.039, "cells": 6}, "youngs_modulus_gpa": {"mean": 110.956, "standard_error": 3.984, "cells": 6}, "refractive_index": {"mean": 2.129, "standard_error": 0.013, "cells": 4}, "static_dielectric_constant": {"mean": 21.291, "standard_error": 1.105, "cells": 4}, "tauc_gap_ev": {"mean": 4.958, "standard_error": 0.046, "cells": 4}, "mean_coordination": {"mean": 6.482, "standard_error": 0.061, "cells": 6}, "mean_bond_length_angstrom": {"mean": 2.164, "standard_error": 0.003, "cells": 6}, "formation_energy_ev_per_atom": {"mean": -3.505, "standard_error": 0.01, "cells": 6}, "reuss_lower_bound_on_youngs_modulus_gpa": 102.266, "neighbours": {"Hf": {"O": {"number": 6.5, "median_distance_angstrom": 2.11}}, "La": {"O": {"number": 7.879, "median_distance_angstrom": 2.526}}, "O": {"Hf": {"number": 0.575, "median_distance_angstrom": 2.11}, "La": {"number": 0.639, "median_distance_angstrom": 2.526}, "Ta": {"number": 0.828, "median_distance_angstrom": 1.97}, "Zr": {"number": 1.096, "median_distance_angstrom": 2.128}}, "Ta": {"O": {"number": 5.712, "median_distance_angstrom": 1.97}}, "Zr": {"O": {"number": 6.464, "median_distance_angstrom": 2.128}}}, "spectrum": {"note": "Near and below the gap it includes the defect states that so fast a quench leaves.", "photon_energy_ev": [4.0, 4.5, 5.0, 5.5, 6.0, 6.5, 7.0, 7.5, 8.0], "epsilon_2": [0.0, 0.0, 0.039, 0.529, 1.746, 3.47, 4.893, 5.418, 5.432]}, "notes_on_the_results": {"remarks": ["HSE06's highest filled and lowest empty levels at Γ, which may be a defect's, lie 5.04, 4.73, 5.08, 4.87 eV apart in the cells. It puts the six levels on each side of the gap 1.09 eV further apart, on average, than r²SCAN does.", "Tauc's line is fitted to the cells' mean r²SCAN spectrum of independent electrons, raised by that much, where α is 30,000 to 200,000 cm⁻¹. α first reaches 10,000 cm⁻¹ at 5.15 eV and 100,000 cm⁻¹ at 5.75 eV.", "The cells' own indices are 2.136, 2.161, 2.100, 2.119, and those cells' mean density is 7.196 g/cm³."]}, "run_times": ["melt and quench on the learned potential PET-MAD-S 1.6 (with VASP's single points, to correct its pressure), 6 runs (98 to 104 atoms): 6,582 to 8,736 s each on 4 vCPUs (AMD EPYC).", "r²SCAN+rVV10 relaxation in VASP, 6 runs (98 to 104 atoms): 313 to 2,813 s each on 16 vCPUs (AMD EPYC, Intel Xeon).", "r²SCAN response to a field in VASP, 4 runs (98 to 104 atoms): 1,925 to 4,093 s each on 16 vCPUs (AMD EPYC, Intel Xeon).", "r²SCAN+rVV10 force constants in VASP, 4 runs (98 to 104 atoms): 412 to 1,122 s each on 16 vCPUs (AMD EPYC, Intel Xeon).", "r²SCAN+rVV10 elastic constants in VASP, 6 runs (98 to 104 atoms): 864 to 2,080 s each on 16 vCPUs (AMD EPYC, Intel Xeon).", "HSE06 levels in VASP, 4 runs (98 to 104 atoms): 311 to 668 s each on 16 vCPUs (AMD EPYC, Intel Xeon).", "r²SCAN optical spectrum in VASP, 4 runs (98 to 104 atoms): 674 to 1,348 s each on 16 vCPUs (AMD EPYC, Intel Xeon)."]}